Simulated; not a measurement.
{"formula": "CdIn2SnAs4", "space_group": "I-42m", "property": "band gap", "method": {"name": "HSE06, without phonons or spin–orbit coupling, but for the values that name the coupling", "program": "dft"}, "notes": ["The change that spin–orbit coupling makes to the gap is from HSE06 made self-consistent with it.", "In our tests on 16 gaps under 4 eV, HSE06 with the coupling was 0.2 eV narrower than measured on average, and it can be 1 eV narrower in an ionic crystal."], "caution": "Some of these results are doubtful; see the notes after them.", "structure": {"cell": {"a": 6.1, "c": 12.062}, "sites": [["Cd", "2a", 0, 0, 0], ["In", "4d", 0, 0.5, 0.25], ["Sn", "2b", 0, 0, 0.5], ["As", "8i", 0.2481, 0.2481, 0.3757]], "relaxed_in": "r²SCAN+rVV10", "starting_structure": "a calculated one, made by putting other elements into a structure from the Materials Project or the Crystallography Open Database and relaxing it with the learned potential PET-OMat"}, "values": {"band_gap_eV": 0.34, "gap_type": "direct", "valence_top_at": "Γ", "conduction_bottom_at": "Γ", "least_direct_gap_eV": 0.34, "band_gap_with_spin_orbit_eV": 0.24, "least_direct_gap_with_spin_orbit_eV": 0.24}, "ground_state": {"method": "r²SCAN+rVV10", "program": "dft", "energy_above_hull_meV_per_atom": 1, "band_gap_eV": 0.0, "band_gap_with_spin_orbit_eV": 0.0, "magnetic_order": "none"}, "notes_on_the_results": {"notes": ["In so narrow a gap the coupling may have inverted the bands, which this calculation doesn't check.", "The remaining notes are on the crystal's structure and ground state.", "The ground state's bands, in r²SCAN+rVV10, touch or overlap only slightly, and that functional can close a real gap."], "on_the_method": {"known_error": "In our tests on 27 semiconductors to which it gave under 1 eV, HSE06 missed the measured gap by 0.2 eV on average."}}, "run_times": {"this_property": ["HSE06 single point (8 atoms, 75 k-points): 29 s on 16 vCPUs (AMD EPYC).", "HSE06 single point with band energies, 2 runs (8 atoms, 75 k-points, bands at 3 k-points): 60 to 70 s each on 16 vCPUs (AMD EPYC).", "HSE06+SOC single point (8 atoms, 75 k-points): 5.5 min on 16 vCPUs (AMD EPYC).", "HSE06+SOC single point with band energies, 2 runs (8 atoms, 75 k-points, bands at 3 k-points): 2.4 to 2.5 min each on 32 vCPUs (AMD EPYC).", "Together these used 4.8 vCPU-hours."]}}